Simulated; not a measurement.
{"formula": "Sr4Fe3MoO12", "space_group": "P4/mmm", "property": "band gap and magnetic moments under pressure", "method": {"name": "r²SCAN+U (U = 2.5 eV on Fe and 2.7 eV on Mo), from cells of slightly less and more volume with the shape and atoms relaxed, at 0 K", "program": "dft", "known_error": "In our tests of r²SCAN on nine mostly stiff crystals without moments, the gap's dE/d ln V was on average 1.0 eV from the measured one and its dE/dP 7 meV per GPa, though a soft crystal's error per GPa can be many times that, and those tests say nothing of a magnet's slopes."}, "notes": ["The remaining notes are on the crystal's structure and ground state.", "In our tests on oxides, the gap in r²SCAN with a U missed measured ones by 0.5 eV on average, and was about as often too wide as too narrow.", "r²SCAN+U can choose the wrong magnetic order, or give one to a crystal that really has none."], "caution": "Some of these results are doubtful; see the notes after them.", "structure": {"cell": {"a": 5.517, "c": 7.929}, "sites": [["Sr", "4i", 0, 0.5, 0.236], ["Fe", "1a", 0, 0, 0], ["Fe", "1b", 0, 0, 0.5], ["Fe", "1c", 0.5, 0.5, 0], ["Mo", "1d", 0.5, 0.5, 0.5], ["O", "2g", 0, 0, 0.2476], ["O", "2h", 0.5, 0.5, 0.2606], ["O", "4j", 0.2577, 0.2577, 0], ["O", "4k", 0.2565, 0.2565, 0.5]], "relaxed_in": "r²SCAN+U (U = 2.5 eV on Fe and 2.7 eV on Mo)", "starting_structure": "a calculated one from the Materials Project"}, "values": {"gap_slope_with_pressure_meV_per_GPa": -7.6, "gap_slope_with_log_volume_eV": 1.25, "least_direct_gap_slope_with_log_volume_eV": null, "log_moment_slope_with_log_volume": 0.1, "hydrostatic_bulk_modulus_GPa": 164}, "ground_state": {"method": "r²SCAN+U", "program": "dft", "energy_above_hull_meV_per_atom": 8, "band_gap_eV": 0.31, "magnetic_order": "ferrimagnetic"}, "notes_on_the_results": {"notes": ["With 1% less and more volume (steps of 0.01 in ln V), and the shape and atoms relaxed, in the same magnetic order, the pressure changes by +1.68 and −1.61 GPa, which is a bulk modulus of 164 GPa. Each 1% of volume changes a by 0.32% and c by 0.36%.", "The r²SCAN+U gap changes by −13 meV when squeezed and by +12 meV when stretched, so dE/d ln V is 1.25 eV and dE/dP is −7.6 meV per GPa.", "The least direct gap is given no slope, since the cell folds the bands of a smaller one.", "The integral of the spin density's size, which is 0.68 μB per atom, changes by −0.10% when squeezed and by +0.10% when stretched, so d ln m/d ln V is 0.10. The net moment doesn't change.", "Its elastic constants didn't settle whether the structure is mechanically stable, and these results are for it with its symmetry kept."]}, "run_times": {"this_property": ["r²SCAN+U relaxation in a fixed cell, 5 runs (20 atoms, 150 k-points, spin-polarised): from 14 s (1 step) to 38 s (5 steps) on 16 vCPUs (AMD EPYC), summing to 2.0 min.", "r²SCAN+U single point with band energies, 3 runs (20 atoms, 150 k-points, bands at 28 k-points, spin-polarised): 12 to 17 s each on 16 vCPUs (AMD EPYC), summing to 45 s.", "Together these used 45 vCPU-minutes."]}}